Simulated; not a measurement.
{"film": "amorphous In–Ga oxide (In:Ga = 2:1)", "defect": "one added H", "method": "Plane-wave PAW DFT in VASP 6.6.1, with the potentials In_d, Ga_d_GW, Zn, O and H, at 450 eV, in a periodic amorphous cell of about 72 metal atoms, made self-consistent at the one k-point (¼, ¼, ¼). Each run begins with a rough one in PBEsol, which in a charged cell gives a BRMIX warning, as it starts from neutral atoms. Every run is a single point at a structure that r²SCAN relaxed in our DFT code, in a cell that a learned potential had quenched. A defect's structure is a minimum from a search about one site. It needn't be the lowest there, nor its charge the stable one. The cell has one defect for about 100 O, and a uniform background cancels any charge. Its O are matched to the perfect film's by the least movement, which also names any vacant site, and a distance from the defect is from the nearest of that site and its H. r²SCAN and LAK are meta-GGAs, and HSE06 is a screened hybrid. A quadrupole coupling, as NMR sees it, is C_Q = eQV_zz/h, where V_zz is the largest principal value in size of the electric field gradient at the nucleus, with the atoms at rest and no spin. η is that tensor's asymmetry, from 0 to 1, and near 1 the sign of C_Q means little. Q is 2.85783 for ²H, −25.58 for ¹⁷O, 772 for ¹¹⁵In, 107 for ⁷¹Ga and 122 for ⁶⁷Zn, in mb (Pyykkö, Mol. Phys. 116, 1328, 2018), the last good to 8%. The cores are frozen, so their polarisation is left out. The atoms described are any H, any hydroxyl's O, the nearest metal to any H on metal and, where electrons are trapped, the nearby metal or pair of metals whose spheres gain most s electrons in r²SCAN. Beside an H, those must also match the metals that hold the electrons in our DFT code. If that leaves no O or no metal, the most changed one is added, which is that within 4 Å whose 1s level the defect moves most, up or down. In, Ga and Zn count as bonded to O within 2.65, 2.35 and 2.5 Å, and to H within 2.45, 2.2 and 2.25, and H to O within 1.3.", "film's_making": "The film is modelled by 8 cubic, periodic and stoichiometric cells of 180 atoms, with no surface and no hydrogen of their own. A learned potential cooled each from a melt, at 10 K/ps from 1,900 to 700 K, at no pressure. r²SCAN relaxed the cells to zero pressure, though a cube keeps a shear stress of about 1 GPa, and aged them: it put a vacancy (neutral, and +2) or a proton at each O, or a hydride beside each metal atom, relaxed, undid that and relaxed again, and kept any form that was over 0.04 eV lower with no O–O or metal–metal bond. A wider search can still find lower ones. A sputtered or ALD film isn't made so, and its structure may differ.", "known_errors": "Against PySCF's r²SCAN with all electrons in 11 small molecules, the gradients at In, Ga and Zn were on average 10 to 12% too small with the usual potentials, and 2 to 4% with semicore ones, which free the next s and p shells. With either they were about 4% too small at O, and 3% too large at H. In four cells of amorphous InGaZnO₄, semicore potentials raised In's by 10%, Ga's by 9% and Zn's by 4%. No value here is corrected for that. In five defects' cells with the usual potentials, a cutoff of 600 eV or four k-points moved an element's in r²SCAN by under 1% on average. No larger cell was tried, and no second code has repeated a film.", "lab_check": "Against seven measured couplings of Zn, Ga and O in crystalline oxides and hydroxides, r²SCAN's median miss was 20%, which misses our bar of 15%, LAK's 20% and HSE06's 18%. r²SCAN's were 20 to 26% too small at three Ga, 43% at the one Zn, and up to 17% too large at three O. With semicore potentials, which we tried afterwards, its median miss was 18%. We found none at In or H, or in a film.", "series": "Quadrupole couplings: added H atoms in amorphous In–Ga oxide (In:Ga = 2:1)", "cell": {"name": "cell 7, site 137", "atoms_with_no_defect": "In48 Ga24 O108", "side_Å": 13.21, "film's_density_g/cm³": 6.44}, "charge": "−1", "hydrogen_is": "H on metal", "atoms_within_4_Å_of_the_defect_or_described_below,_by_their_numbers_in_this_cell,_xyz_in_Å": "H 180: 0.00 0.00 0.00; In 11: 0.36 -1.18 1.24; O 77: 0.47 -0.10 -2.44; O 140: 2.23 0.46 1.14; O 152: -1.89 -0.50 1.66; O 170: -2.25 0.69 -1.05; Ga 66: -0.92 1.05 -2.25; O 136: -0.70 -2.48 -0.74; In 41: -2.47 -1.29 -0.40; In 12: -1.09 1.15 2.60; O 137: 1.81 -2.62 0.69; O 81: 0.65 -0.33 3.25; O 177: -1.90 2.53 1.23; In 20: 0.04 -2.13 -2.66; O 126: 3.29 -0.27 -1.45; Ga 59: -3.03 2.07 -0.12; O 151: -0.50 2.88 -2.25; In 27: 3.48 -1.17 0.52; O 95: 1.88 3.19 0.36; In 19: 3.33 1.74 -0.25; O 78: 0.60 2.37 2.91; Ga 67: 2.12 1.20 2.93; O 111: -0.55 -2.72 2.80", "about_this_form": ["This form came from a search for H on metal, which usually isn't the lowest at this charge: in r²SCAN a hydroxyl beside a metal–metal bond is often lower.", "The film doesn't go back once this defect is undone, so its changes include a lasting rearrangement."], "nuclei": [{"nucleus": "²H of atom 180", "is": "an H on metal", "neighbours_(and_how_many_O_each_metal_has)": "In at 1.75 Å (6 O); nearest O at 2.49 and 2.55 Å", "C_Q_MHz": {"r²SCAN": 0.059, "LAK": 0.062, "HSE06": 0.06}, "η": {"r²SCAN": 0.06, "LAK": 0.07, "HSE06": 0.06}}, {"nucleus": "¹⁷O of atom 152", "is": "the most changed O within 4 Å", "neighbours_(and_how_many_O_each_metal_has)": "Ga at 1.88 Å (5 O), In at 2.06 Å (5 O), In at 2.29 Å (6 O), In at 2.39 Å (6 O)", "from_the_defect_Å": 2.56, "in_the_perfect_film": "Ga at 1.96 Å (5 O), In at 2.09 Å (5 O), In at 2.13 Å (5 O), In at 2.41 Å (6 O)", "moved_from_there_Å": 0.43, "in_the_perfect_film_in_r²SCAN": {"C_Q_MHz": 1.97, "η": 0.75}, "C_Q_MHz": {"r²SCAN": -2.89, "LAK": -2.64, "HSE06": -3.08}, "η": {"r²SCAN": 0.98, "LAK": 0.96, "HSE06": 0.98}}, {"nucleus": "¹¹⁵In of atom 11", "is": "the nearest metal to an H on metal", "neighbours": "O at 2.11, 2.20, 2.38, 2.39, 2.48 and 2.60 Å; H at 1.75 Å; nearest metal In at 3.06 Å", "from_the_defect_Å": 1.75, "in_the_perfect_film": "O at 2.09, 2.12, 2.13, 2.18 and 2.21 Å; nearest metal Ga at 3.02 Å", "moved_from_there_Å": 0.61, "in_the_perfect_film_in_r²SCAN": {"C_Q_MHz": -205, "η": 0.98}, "C_Q_MHz": {"r²SCAN": -346, "LAK": -344, "HSE06": -364}, "η": {"r²SCAN": 0.85, "LAK": 0.85, "HSE06": 0.85}}], "other_atoms_within_4_Å": {"columns": "the atom (and its neighbours), its distance from the defect in Å, C_Q in MHz in the perfect film in r²SCAN, the same here in r²SCAN, LAK and HSE06, and η here in r²SCAN", "rows": ["O 77 (In2Ga) 2.49 5.39 6.27 5.89 6.52 0.16", "O 140 (In3Ga, was In2Ga) 2.55 4.64 4.55 4.37 4.74 0.33", "O 170 (InGa2) 2.58 6.00 5.69 5.36 5.90 0.54", "Ga 66 (4 O) 2.65 13.9 13.0 13.0 13.5 0.57", "O 136 (In3Ga, was In2Ga) 2.68 4.26 3.91 3.72 4.05 0.48", "In 41 (6 O) 2.82 -224 -181 -179 -189 0.69", "In 12 (5 O) 3.04 -144 -223 -221 -236 0.68", "O 137 (In4) 3.26 4.72 3.97 3.83 4.06 0.30", "O 81 (In2Ga2, was In2Ga) 3.33 -3.39 1.93 1.84 2.06 0.68", "O 177 (In2Ga) 3.40 5.50 5.14 4.68 5.43 0.59", "In 20 (4 O) 3.41 -151 -190 -187 -201 0.46", "O 126 (In3Ga) 3.61 3.35 3.85 3.56 4.11 0.24", "Ga 59 (4 O) 3.67 29.4 25.8 25.7 26.4 0.18", "O 151 (In3Ga) 3.69 -2.80 -2.87 -2.66 -3.03 0.34", "In 27 (6 O) 3.71 143 -163 -162 -172 0.61", "O 95 (In2Ga) 3.72 4.98 4.71 4.35 4.95 0.67", "In 19 (6 O) 3.77 -187 178 176 186 0.89", "O 78 (In2Ga) 3.80 4.48 2.61 2.43 2.70 0.50", "Ga 67 (6 O, was 5 O) 3.81 21.8 -22.4 -22.7 -23.0 0.66", "O 111 (In2Ga2) 3.94 1.93 -1.73 -1.70 1.72 0.97"]}, "run_times": ["r²SCAN ground state, with core levels and field gradients, in VASP, 2 runs (180 to 181 atoms): 745 to 771 s each on 16 vCPUs (AMD EPYC).", "LAK ground state, with core levels and field gradients, in VASP (181 atoms): 1,232 s on 16 vCPUs (Intel Xeon).", "HSE06 ground state, with core levels and field gradients, in VASP (181 atoms): 3,047 s on 16 vCPUs (Intel Xeon)."]}